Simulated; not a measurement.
{"formula": "ScHfRuAl", "space_group": "P4mm", "property": "Mössbauer parameters", "of": {"nucleus": "99Ru"}, "method": {"name": "r²SCAN", "program": "dft", "known_error": "In our tests its isomer shifts missed 11 measured ones by 0.06 mm/s on average, of a range of 1.9."}, "notes": ["The parameters are for atoms at rest. Velocities are for the γ ray of 89.4 keV. The coupling is eQVzz, for the excited level's tabulated quadrupole moment Q of +231 mb (Stone, IAEA, INDC(NDS)-0833, 2021).", "The isomer shift is against Ru metal, from the density at the nucleus by a straight line that is fitted to the measured shifts of 11 sites. Four of those are complex ions, which we calculated in salts of our own choice. We haven't compared this nucleus's calculated couplings with measured ones.", "Spin–orbit coupling is left out, which can move the gradients at and beside Hf. In our tests it moved some heavy elements' by next to nothing, and Bi's in Bi₂Se₃ by over half."], "values": {"sites": {"Ru": {"isomer_shift_mm_per_s": -0.06, "quadrupole_coupling_mm_per_s": 0.06, "Vzz_1e21_V_per_m2": 0.76, "asymmetry": 0, "Vzz_axis": "along c"}}}, "structure": {"cell": {"a": 3.267, "c": 6.652}, "sites": [["Sc", "1a", 0, 0, 0], ["Hf", "1a", 0, 0, 0.4688], ["Ru", "1b", 0.5, 0.5, 0.2397], ["Al", "1b", 0.5, 0.5, 0.7318]], "relaxed_in": "r²SCAN", "starting_structure": "a calculated one from the Alexandria database"}, "ground_state": {"method": "r²SCAN", "program": "dft", "energy_above_hull_meV_per_atom": 52, "magnetic_order": "none"}, "notes_on_the_results": {"notes": ["By Löwdin's projections, Ru's d orbitals hold 7.41 electrons, and dxy + dx²−y² − (dxz + dyz)/2 − dz² is +0.01, with z along the axis of Vzz. These counts move charge from anions to cations, so they compare only between sites with like neighbours, and to about 0.03 electron. A positive imbalance makes Vzz more positive, but uneven p orbitals, which aren't counted, often outweigh it."]}, "run_times": {"this_property": ["r²SCAN single point with electric field gradients (4 atoms, 13,824 k-points): 21 s on 16 vCPUs (AMD EPYC).", "r²SCAN single point with electric field gradients (4 atoms, 5,408 k-points): 51 s on 4 vCPUs (Intel Xeon).", "r²SCAN single point (4 atoms, 2,800 k-points): 36 s on 4 vCPUs (Intel Xeon).", "Together these used 11 vCPU-minutes."]}}